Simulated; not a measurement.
{"step": "N–H + H on an anion → bare N + H₂, in a cell of charge +1", "site": "a dangling bond on N, backed by three Ga", "place": "1.0 Å into the GaN from interface 2, the N face, (000-1), of GaN under Si₃N₄", "stack": "Si₃N₄ on the polar faces of GaN", "series": ["the step X–H + H on an anion → bare X + H₂, in a cell of charge +1 (X is the site's own atom), at the dangling bonds in a stack of Si₃N₄ on the polar faces of GaN", "X–H + H on an anion → bare X + H₂, in a cell of charge +1 (X is the site's own atom), at the dangling bond that H161 leaves in a stack of Si₃N₄ on the polar faces of Al₀.₂₅Ga₀.₇₅N, and in stacks of the same bonding, by the channel's share of Al"], "model": "The clean cell has 292 atoms and is 11.5 × 11.5 Å in the plane. It repeats 12 Å of GaN and 11 Å of amorphous Si₃N₄, with no vacuum. In the plane the GaN has r²SCAN's lattice constant (a = 3.184 Å). The film is one small network of about 3.0 g/cm³, which stands in for the glass. 10% of its atoms are H, which its band edges and permittivity leave out. Interface 1 has 13 Ga–N bonds to the film. Interface 2 has seven N–Si bonds to the film, with three threefold N atoms left unbonded to it. Both faces' bonding was chosen by counting electrons, to fill every bond and to offset the crystal's polarisation. In r²SCAN the highest filled level, which lies mostly on N in the film, is 0.4 eV over the channel's valence edge. The cell has one twofold N atom, five fourfold N atoms and one fivefold Si atom. The cell is one of 48 networks that were annealed by switching bonds under a model of springs, with 21 H atoms on chosen sorts of site. The learned potential PET-MAD relaxed the lowest, and r²SCAN chose among eight for a low energy, a clean gap, a small field in the channel and a usual density. The cell was aged until 47 anneals and pushes with PET-MAD proposed nothing that r²SCAN put 0.01 eV lower. r²SCAN then relaxed its atoms and its period. A real interface has many local structures, and this is only one.", "method": "Plane-wave PAW DFT in our DFT code, with waves that fade out about a cutoff of 510 eV and end at 561, the one k-point (¼, ¼, ¼) and 0.01 eV of Gaussian smearing. A model of springs sketched routes for this step, with its possible partners and the sides from which they meet. PET-MAD and another learned potential followed those, and proposed 1 route. The meta-GGA r²SCAN took a single point at each one's top, and relaxed the ends of each, with all atoms free in a fixed lattice. It ran a climbing-image nudged elastic band of five inner images on 1 of them. The screened hybrid HSE06 then relaxed that route's ends and band again. The values in the double range-separated hybrid HISS are single points on HSE06's structures. A charge's periodic images are removed by this study's own solution of Komsa and Pasquarello's model for layered dielectrics. A band edge is the bulk's in the same functional, lined up by the potential in its layer. Every functional's start, top and end were solved with a search for lower electronic states. This is one step at one site of one model, and another mechanism can be lower. The energies have no vibrations, tunnelling or temperature.", "known_errors": "Against 10 measured activation energies of H₂'s reaction with dangling bonds and of the H's loss, with zero-point terms, HSE06 was 0.35 eV off on average (16% of their size). That missed our marks, but beat predicting no change between like cases. The others' mean misses were: HISS 0.36 eV (17%), r²SCAN 0.39 eV (18%). At the Si and Ge of a channel, its barriers counted from H₂ in the gas were on average 0.33 eV too low (21%), and its energies to free an H atom 0.48 eV too high (18%). Some of the measured barriers count from H₂ dissolved in the oxide, which could move that first error by 0.1 eV (6%) either way. Those are all in Si, SiGe, SiC or SiO₂, and no other material's, passivant's or step's energy was checked. This stack's HSE06 barrier for holes from amorphous Si₃N₄ into GaN, at its (0001) face, is 0.10 eV (23%) over the median of 4 laboratories' measurements, which span 1.6 eV. This stack's HSE06 barrier for holes from GaN into amorphous Si₃N₄, at its (000-1) face, is 0.51 eV (11% of the latter layer's calculated gap) under the median of 2 laboratories' measurements. At the nitride's K centre (a dangling bond on Si with three N behind it), HSE06 had the neutral's spin on that Si, as measured, at 6 of 6 sites, and the measured negative U at 2 of 6 sites (with no value at 1). The mean of its two levels was 1.22 eV too low (27% of the gap). This is no independent check. In 162 cases drawn at random, a wider search from another seed found a top over 0.1 eV lower in r²SCAN for 11, by up to 1.05 eV (65% of its barrier). In 124 cases, VASP's r²SCAN barrier on the same structures differed by 0.01 eV on average (0.9%). A site alone was relaxed once from the clean stack's structure, with no search for lower forms. ", "notes": ["In HSE06 and r²SCAN the step between the relaxed ends differs from its name, as Si204–N237 also breaks and N14–Si204 also forms.", "In HSE06 and r²SCAN the end reacted as it relaxed, so it was relaxed again with N14–H293 and N7–H294 held apart, at about a learned potential's distance. It is no minimum, and energies that count from it depend on that distance.", "In HSE06 the end's H₂ is stretched, so it is bound to the site and not free.", "In HSE06 and r²SCAN the program warned that the band's barrier is doubtful.", "In HSE06 and r²SCAN no point of the path is higher than its end, which stands for the top.", "In HSE06 and r²SCAN the path from the end has to climb at least 1.46 eV out of a well past the top, which is more than its barrier. So no rate is given that way.", "In HSE06 and r²SCAN the path passes a well of at least 1.46 eV, so it is more than one step, and only one of its tops was climbed.", "In HSE06 the path dips at least 0.43 eV under its start on that side of the top, so the barrier from that dip is higher.", "In r²SCAN the path dips at least 0.45 eV under its start on that side of the top, so the barrier from that dip is higher.", "In HSE06, HISS and r²SCAN the top is lower with more unpaired spins than the path had, and has that state's energy, without a relaxation of its own.", "In HSE06, HISS and r²SCAN the end is lower with more unpaired spins than the path had, and has that state's energy, without a relaxation of its own."], "conventions": "The reaction energy is the end's less the start's. Each is this route's own local minimum, with the reactants or the products side by side, and their lowest form can lie well under it. Atoms keep their numbers in the clean stack, but for added ones and the site's own H, which follow those, and z runs across the layers. Each near atom is given in one periodic image, so a bond may cross the cell's edge. An IAO charge is an atom's charge in our DFT code's intrinsic atomic orbitals. This thin cell's gap is wider than the bulk's, so it can hold a carrier on atoms that it would leave in a thick layer.", "bonds_in_HSE06": {"broken": ["N7–H294", "N14–H293", "Si204–N237"], "formed": ["N14–Si204", "H293–H294"]}, "barrier_eV": {"HSE06": 4.67, "HISS": 5.05, "r²SCAN": 4.08}, "reverse_barrier_eV": {"HSE06": 0.0, "HISS": 0.0, "r²SCAN": 0.0}, "reaction_energy_eV": {"HSE06": 4.67, "HISS": 5.05, "r²SCAN": 4.08}, "eV over the neutral dangling bond alone, H₂ in the gas and a hole at the valence edge of GaN": {"start": {"HSE06": -5.28, "HISS": -5.82, "r²SCAN": -4.43}, "top": {"HSE06": -0.61, "HISS": -0.78, "r²SCAN": -0.35}, "end": {"HSE06": -0.61, "HISS": -0.78, "r²SCAN": -0.35}}, "agreement_of_the_functionals": {"spread_of_the_barrier": "0.97 eV, or 21% of HSE06's barrier", "all_give_the_reaction_energy_one_sign": true}, "paths": {"HSE06": {"note": "These energies are of the electronic state that the band followed. With the atoms unmoved, the search for lower states lowered the top by 0.84 eV and the end by 0.84 eV. Only the start, top and end were searched.", "distance_along_it_angstrom": [0.0, 1.58, 3.14, 4.8, 6.3, 7.79, 9.13], "uncorrected_energy_eV": [0.0, 1.04, 0.13, -0.03, 0.76, -0.43, 5.51], "lengths_angstrom": {"N7–H294": [1.02, 1.02, 1.02, 1.02, 1.02, 1.02, 2.01], "N14–Si204": [3.02, 2.65, 2.04, 1.92, 1.92, 1.87, 1.82], "N14–H293": [1.01, 1.27, 2.37, 3.25, 4.38, 4.7, 3.84], "Si204–N237": [1.75, 1.76, 1.97, 2.13, 2.03, 2.37, 2.44], "H293–H294": [3.2, 2.56, 1.85, 2.09, 2.43, 2.44, 0.78]}}, "r²SCAN": {"note": "These energies are of the electronic state that the band followed. With the atoms unmoved, the search for lower states lowered the top by 0.27 eV and the end by 0.27 eV. Only the start, top and end were searched.", "distance_along_it_angstrom": [0.0, 1.58, 3.14, 4.78, 6.18, 7.43, 8.87], "uncorrected_energy_eV": [0.0, 1.0, 0.06, -0.08, 0.58, -0.45, 4.37], "lengths_angstrom": {"N7–H294": [1.02, 1.02, 1.02, 1.02, 1.02, 1.02, 2.01], "N14–Si204": [3.01, 2.64, 2.03, 1.92, 1.93, 1.87, 1.82], "N14–H293": [1.01, 1.28, 2.42, 3.34, 4.44, 4.71, 3.84], "Si204–N237": [1.75, 1.76, 1.98, 2.12, 2.04, 2.38, 2.46], "H293–H294": [3.2, 2.56, 1.83, 2.11, 2.44, 2.46, 0.77]}}}, "hydrogen's_vibrations_in_r²SCAN": {"moving_atoms_with_all_others_held": ["H293", "H294"], "harmonic_modes_per_cm": {"start": [752, 863, 915, 971, 3302, 3437], "top": [394, 470, 504, 605, 683, 3797], "end": [394, 470, 504, 605, 683, 3797]}, "zero_point_energy_to_add_eV": {"barrier": {"H": -0.235, "D": -0.166}, "reverse_barrier": {"H": 0.0, "D": 0.0}, "reaction_energy": {"H": -0.235, "D": -0.166}}}, "electrons_in_HSE06": {"gap of GaN, eV": 3.21, "start": {"iao_charges": {"H293": 0.28, "H294": 0.31, "N14": -0.81, "N7": -0.82}}, "top": {"iao_charges": {"H293": 0.05, "H294": -0.02, "N14": -0.89, "N7": -0.71}, "hirshfeld_spins": {"N173": 0.52, "N7": 0.49, "N237": 0.21, "N235": 0.17}, "localised orbitals over the valence edge of GaN": [{"eV": 1.1, "spin": "down", "filling": 0.0, "largest_shares": {"N173": 0.34, "N237": 0.15, "N7": 0.12}}]}, "end": {"iao_charges": {"H293": 0.05, "H294": -0.02, "N14": -0.89, "N7": -0.71}, "hirshfeld_spins": {"N173": 0.52, "N7": 0.49, "N237": 0.21, "N235": 0.17}, "localised orbitals over the valence edge of GaN": [{"eV": 1.1, "spin": "down", "filling": 0.0, "largest_shares": {"N173": 0.34, "N237": 0.15, "N7": 0.12}}]}}, "ends_in_HSE06": {"start": [{"atom": "H293", "bonds_angstrom": {"N14": 1.008}}, {"atom": "H294", "bonds_angstrom": {"N7": 1.02}}, {"atom": "N14", "bonds_angstrom": {"H293": 1.008, "Ga19": 1.917, "Ga27": 1.928, "Ga30": 1.931}, "bond_angles_degrees": [97.8, 101.0, 111.9, 113.0, 114.9, 115.9]}, {"atom": "N7", "bonds_angstrom": {"H294": 1.02, "Ga19": 1.954, "Ga20": 1.958, "Ga25": 1.974}, "bond_angles_degrees": [106.3, 107.5, 107.7, 108.0, 113.1, 113.8]}], "end": [{"atom": "H293", "bonds_angstrom": {"H294": 0.778}}, {"atom": "H294", "bonds_angstrom": {"H293": 0.778}}, {"atom": "N14", "bonds_angstrom": {"Si204": 1.82, "Ga30": 1.95, "Ga27": 1.97, "Ga19": 1.971}, "bond_angles_degrees": [104.4, 108.5, 108.5, 109.8, 110.8, 114.7]}, {"atom": "N7", "bonds_angstrom": {"Ga19": 1.895, "Ga20": 1.897, "Ga25": 1.906}, "bond_angles_degrees": [112.7, 116.1, 116.5]}]}, "near_atoms_in_HSE06_angstrom": {"start": {"H294": [-0.02, 0.14, 0.86], "H293": [0.74, -2.97, 1.08], "N7": [0.05, 0.19, 1.88], "N183": [1.73, -1.23, -0.77], "N235": [-0.21, 0.9, -2.47], "N249": [-2.53, -0.62, -0.38], "Ga19": [-0.43, -1.58, 2.55], "N248": [0.73, 2.73, -0.67], "N259": [-2.1, 2.06, -0.43], "N263": [-0.66, -2.88, -0.46], "Ga25": [1.9, 0.73, 2.33], "Si204": [1.07, -2.92, -0.94], "Ga20": [-1.3, 1.45, 2.51], "Si195": [-1.72, 1.8, -2.1], "H184": [1.02, -0.62, -1.19], "N14": [0.93, -2.85, 2.07], "Si223": [-0.73, -0.28, -3.72], "N237": [0.46, -3.26, -2.54], "Ga30": [2.75, -2.29, 2.39], "N34": [-0.39, -1.57, 4.46], "N40": [1.85, 0.72, 4.31], "N173": [2.02, -4.26, -0.52], "Ga52": [0.09, 0.21, 5.06], "Ga27": [0.52, -4.65, 2.63], "H163": [-1.18, -5.12, 0.95], "N45": [2.73, -2.32, 4.36], "N11": [-1.22, -5.17, 1.96], "Ga59": [0.97, -2.83, 5.09], "H174": [1.78, -5.74, 0.98], "N42": [0.52, -4.64, 4.53]}, "top, those over 0.1 Å from the start": {"H294": [0.0, 0.0, 0.0], "H293": [0.08, -0.04, -0.77], "N7": [0.08, 0.2, 2.0], "N183": [2.04, -1.58, -0.65], "Ga19": [-0.36, -1.59, 2.42], "N263": [-0.74, -2.91, -0.37], "Si204": [1.0, -2.97, -0.12], "H184": [2.2, -1.83, -1.63], "N14": [0.99, -2.83, 1.7], "N237": [0.43, -3.34, -2.47], "N173": [1.78, -4.47, -0.48], "Ga27": [0.54, -4.57, 2.5], "N42": [0.53, -4.61, 4.43]}, "end, those over 0.1 Å from the start": {"H294": [0.0, 0.0, 0.0], "H293": [0.08, -0.04, -0.77], "N7": [0.08, 0.2, 2.0], "N183": [2.04, -1.58, -0.65], "Ga19": [-0.36, -1.59, 2.42], "N263": [-0.74, -2.91, -0.37], "Si204": [1.0, -2.97, -0.12], "H184": [2.2, -1.83, -1.63], "N14": [0.99, -2.83, 1.7], "N237": [0.43, -3.34, -2.47], "N173": [1.78, -4.47, -0.48], "Ga27": [0.54, -4.57, 2.5], "N42": [0.53, -4.61, 4.43]}}, "run_times": ["r²SCAN relaxation in our DFT code (292 atoms): 60 s on 16 vCPUs (AMD EPYC).", "r²SCAN single point with a search for lower states in our DFT code, 4 runs (291 to 293 atoms): 124 to 1,007 s each on 16 vCPUs (AMD EPYC, Intel Xeon).", "sketches of the reaction's routes from a model of springs: 4 s on 2 vCPUs (AMD EPYC).", "searches for saddles and their ends with a learned potential, and not DFT (293 atoms): 191 s on one shared H100.", "search of the reaction's routes with the learned potential PET-MAD (293 atoms): 1,179 s on 16 vCPUs (AMD EPYC).", "r²SCAN single point in our DFT code (293 atoms): 324 s on 16 vCPUs (Intel Xeon).", "r²SCAN relaxation of a reaction's end in our DFT code, 4 runs (291 to 293 atoms): 133 to 490 s each on 16 vCPUs (AMD EPYC, Intel Xeon).", "r²SCAN elastic band in our DFT code (293 atoms): 2,086 s on 16 vCPUs (AMD EPYC 9755).", "HSE06 relaxation in our DFT code (292 atoms): 520 s on 16 vCPUs (AMD EPYC).", "HSE06 single point with a search for lower states in our DFT code (292 atoms): 599 s on 32 vCPUs (AMD EPYC).", "HSE06 relaxation of a reaction's end in our DFT code, 3 runs (293 atoms): 287 to 1,338 s each on 16 vCPUs (Intel Xeon).", "HSE06 elastic band in our DFT code (293 atoms): 3,799 s on 32 vCPUs (Intel Xeon).", "HSE06 single point with a search for lower states in our DFT code, 2 runs (293 atoms): 38 to 72 s each on one H100.", "HSE06 relaxation of a reaction's end in our DFT code (291 atoms): 25 s on one H200.", "HSE06 single point with a search for lower states in our DFT code (291 atoms): 37 s on one H200.", "HISS single point with a search for lower states in our DFT code, 2 runs (293 atoms): 65 to 92 s each on one H100.", "HISS single point with a search for lower states in our DFT code (292 atoms): 620 s on 32 vCPUs (AMD EPYC).", "HISS single point with a search for lower states in our DFT code (291 atoms): 54 s on one H200.", "r²SCAN displacements of hydrogen in our DFT code, 2 runs (293 atoms): 672 to 826 s each on 16 vCPUs (Intel Xeon)."]}